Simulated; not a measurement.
{"formula": "Fe2TiAl", "space_group": "P4/mmm", "property": "orbital make-up of the electronic states", "method": {"name": "r²SCAN, with Löwdin's projections of the states", "program": "our DFT code", "known_error": "In our tests on 61 crystals, our DFT code and VASP agreed within 0.05 eV on a centre and 1 point on a share nine times in ten, but another choice of orbitals often changes a share by 10 to 60% of itself, and typically moves a centre by 0.1 eV, or by 0.3 for an early metal's d and 0.7 for a metal's p."}, "notes": ["Our DFT code projects the states on free atoms' orbitals, made orthogonal by Löwdin's method, and our own script averages over energy, so counts and shares are approximate.", "A shell's centre is the mean energy of the middle 80% of its filled states, over all its element's atoms, and its marks are the means around their 10% and 90% points. Its count includes its share of the bonds, so a formally empty shell has one too.", "Energies are from the Fermi level, and states are counted down to −12 eV, or −17 for Ti 3d and Al 3p. A shell may have gaps between its marks, so its centre is a mean and needn't be a level. Weight in a distant band can pull a mark far out, and the centre too.", "Densities of states are of both spins, and are converged to about 5%, except beside narrow peaks and in dips. Those at the Fermi level are averaged over about 0.1 eV, so beside a steep edge they take in its tail.", "The rest of the states lies in shells that aren't named, such as most elements' outer s, or in no orbital, as between the atoms. Most metals' empty p shells aren't projected on, so their neighbours' counts and shares take in part of that weight.", "The remaining notes are on the crystal's structure and ground state.", "r²SCAN puts the magnetic metals Cr, Fe and Co too low in energy beside many of their compounds, so one that has been made can seem unstable, most of all where that element is among its competing phases.", "r²SCAN can give a metal moments that are too large, or that the real one lacks, and can choose the wrong order."], "caution": "The crystal's structure or ground state is in some doubt; see the notes after the results.", "values": {"filled_shells": {"Fe 3d": {"electrons_per_atom": 6.9, "centre_eV": -2.4, "lower_mark_eV": -4.0, "upper_mark_eV": -0.7}, "Ti 3d": {"electrons_per_atom": 2.9, "centre_eV": -2.03, "lower_mark_eV": -3.9, "upper_mark_eV": -0.6}, "Al 3p": {"electrons_per_atom": 2.5, "centre_eV": -3.7, "lower_mark_eV": -7.0, "upper_mark_eV": -1.0}}, "states_at_the_fermi_level_per_eV_per_atom": 0.52, "mean_states_per_eV_per_atom_in_ranges_from_the_fermi_level": {"−1.5 to 0 eV": 0.88, "−0.3 to 0 eV": 0.55, "0 to 0.3 eV": 0.57, "0 to 1.5 eV": 0.68}, "shares_at_the_fermi_level_percent": {"Fe 3d": 58, "Ti 3d": 17, "Al 3p": 10, "the rest": 14}, "states_at_the_fermi_level_per_eV_per_atom_of_its_element": {"Fe 3d": 0.6, "Ti 3d": 0.35, "Al 3p": 0.21}}, "structure": {"cell": {"a": 3.083, "c": 5.516}, "sites": [["Fe", "2g", 0, 0, 0.2631], ["Ti", "1c", 0.5, 0.5, 0], ["Al", "1d", 0.5, 0.5, 0.5]], "relaxed_in": "r²SCAN", "starting_structure": "a calculated one from the Open Quantum Materials Database"}, "ground_state": {"method": "r²SCAN", "program": "our DFT code", "energy_above_hull_meV_per_atom": 89, "magnetic_order": "ferrimagnetic"}, "notes_on_the_results": {"notes": ["Within 1.5 eV of the Fermi level the density of states, per eV and atom and averaged over about 0.1 eV, is highest (1.23) at −1.30 eV. Within 1.5 eV of the Fermi level it is lowest (0.42) at +1.05 eV.", "The remaining notes are on the crystal's structure and ground state.", "Another structure of this formula, one from the Materials Project in space group Fm-3m, lies 46 meV per atom below the crystal."]}, "run_times": {"this_property": ["Our DFT code, r²SCAN single point with density of states (4 atoms, 1,008 k-points, 5,292-point k-mesh for the density of states, spin-polarised): 69 s on 4 vCPUs (Intel Xeon)."]}}